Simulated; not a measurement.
{"formula": "Zr2V3Ge4", "space_group": "P2_1/c", "property": "Bader charges", "method": {"name": "r²SCAN, with Bader's analysis of the density", "program": "our DFT code", "known_error": "In our tests on over 100 crystals, our DFT code's and VASP's mean charges of an element differed by 0.01 e in the median, and by about 0.3 e at most, in perchlorates, where our DFT code's match a calculation with all the electrons."}, "notes": ["Sites are numbered by element in the order of the structure's list, and are given only where an element's atoms differ by 0.05 e or more.", "A Bader charge is not an oxidation state: in a salt it's usually smaller, and in an alloy it also counts how the atoms share the space.", "Our own script averages the atoms' charges, and gives any maximum of the density on a bond between two like atoms of a non-metal or metalloid to those atoms.", "Electrons between the atoms, as in an electride, count as an atom's unless the density has a maximum there."], "caution": "The crystal's structure or ground state is in some doubt; see the notes after the results.", "values": {"mean_charges_e": {"Zr": 1.41, "V": 0.84, "Ge": -1.33}, "charges_of_unlike_sites_e": {"Ge1": -1.29, "Ge2": -1.38}, "mean_basin_volumes_Å3": {"Zr": 14.5, "V": 11.4, "Ge": 19.9}}, "structure": {"cell": {"a": 6.753, "b": 6.754, "c": 6.658, "beta": 109.81}, "sites": [["Zr", "4e", 0.3116, 0.1721, 0.4457], ["V", "2a", 0, 0, 0], ["V", "4e", 0.2486, 0.6651, 0.2542], ["Ge", "4e", 0.0005, 0.6335, 0.8645], ["Ge", "4e", 0.4157, 0.5443, 0.6486]], "relaxed_in": "r²SCAN", "starting_structure": "a calculated one from the Alexandria database"}, "ground_state": {"method": "r²SCAN", "program": "our DFT code", "energy_above_hull_meV_per_atom": 0, "magnetic_order": "ferrimagnetic", "kind_of_order_is_decided_in_this_method": false}, "notes_on_the_results": {"notes": ["The remaining notes are on the crystal's structure and ground state.", "The magnetic order is undecided, since the lowest states are too close to rank with confidence. DFT often gives a metal weak moments that the real one lacks, so this one's may not be real."]}, "run_times": {"this_property": ["Our DFT code, r²SCAN single point with Bader charges (18 atoms, 336 k-points, spin-polarised): 3.3 min on 16 vCPUs (Intel Xeon)."]}}